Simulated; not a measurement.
{"formula": "RbKCdH4", "space_group": "Cmcm", "property": "Bader charges", "method": {"name": "r²SCAN, with Bader's analysis of the density", "program": "our DFT code", "known_error": "In our tests on over 100 crystals, our DFT code's and VASP's mean charges of an element differed by 0.01 e in the median, and by about 0.3 e at most, in perchlorates, where our DFT code's match a calculation with all the electrons."}, "notes": ["A Bader charge is not an oxidation state: in a salt it's usually smaller, and in an alloy it also counts how the atoms share the space.", "Our own script averages the atoms' charges, and gives any maximum of the density on a bond between two like atoms of a non-metal or metalloid to those atoms.", "The remaining notes are on the crystal's structure and ground state.", "The gap in r²SCAN is typically 20 to 30% too narrow, by our tests."], "values": {"mean_charges_e": {"Rb": 0.81, "K": 0.82, "Cd": 0.52, "H": -0.54}, "mean_basin_volumes_Å3": {"Rb": 30.4, "K": 24.0, "Cd": 27.5, "H": 15.2}}, "structure": {"cell": {"a": 6.268, "b": 10.743, "c": 8.481}, "sites": [["Rb", "4c", 0, 0.3118, 0.25], ["K", "4a", 0, 0, 0], ["Cd", "4c", 0, 0.6549, 0.25], ["H", "8f", 0, 0.2444, 0.578], ["H", "8g", 0.2379, 0.5545, 0.25]], "relaxed_in": "r²SCAN", "starting_structure": "a calculated one from the Alexandria database"}, "ground_state": {"method": "r²SCAN", "program": "our DFT code", "energy_above_hull_meV_per_atom": 17, "magnetic_order": "none"}, "run_times": {"this_property": ["Our DFT code, r²SCAN single point with Bader charges (14 atoms, 144 k-points): 20 s on 4 vCPUs (Intel Xeon)."]}}